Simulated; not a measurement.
{"formula": "VS2F5", "space_group": "P1", "property": "phonon spectrum", "method": {"name": "harmonic phonons by finite displacements in r²SCAN+U+rVV10", "program": "Our DFT code for the forces and phonopy 4.13 for the interpolation, with our own scripts for the force constants and sums", "known_error": "In our tests of r²SCAN, 11 of 136 crystals with a measured structure had an imaginary mode, and in 7 crystals whose lowest mode was at 20i to 73i cm⁻¹, VASP's lay within 9 cm⁻¹ of it."}, "notes": ["The force constants are from frozen waves at 8 distinct wavevectors, on a superlattice that is at least 7 Å across.", "In its magnetic state the force constants repeat in a cell 2 times the primitive one, in which modes are counted.", "The electrons are smeared by 0.15 eV, which weakens any anomaly that comes from the Fermi surface.", "The modes are counted in a larger cell than the crystal's primitive one, and each wave holds several of the crystal's own. So Γ, the zone's boundary and a wave that doubles the cell are here the larger cell's, and no frequency counts as the crystal's value at one of those.", "r²SCAN can invent an imaginary mode in a magnetic metal: in our test it gave a stable ferromagnet (hcp Co) a large one, in two programs.", "The k-points can move a metal's low modes far: in our tests a denser mesh raised one by half in one metal, and made a large imaginary one real in another.", "The spectrum is that of this magnetic state, and weak moments that the real metal lacks could hide an instability.", "A negative frequency is an imaginary one.", "Wavevectors q are in the reciprocal axes of the conventional cell.", "The remaining notes are on the crystal's structure and ground state.", "r²SCAN+U+rVV10 can choose the wrong magnetic order, or give one to a crystal that really has none.", "A U can give moments to a compound with one d electron that really has none, as it does the metal SrVO₃, and VO₂, whose ions really pair."], "caution": "Some of these results are doubtful; see the notes after them.", "structure": {"cell": {"a": 3.857, "b": 5.952, "c": 6.186, "alpha": 71.76, "beta": 74.06, "gamma": 75.18}, "sites": [["V", "1a", 0, 0, 0], ["S", "1a", 0.5135, 0.4983, 0.5061], ["S", "1a", 0.7648, 0.6682, 0.5996], ["F", "1a", 0.1111, 0.6864, 0.0672], ["F", "1a", 0.1152, 0.0607, 0.6925], ["F", "1a", 0.5009, 0.9978, 0.0088], ["F", "1a", 0.8513, 0.9341, 0.3677], ["F", "1a", 0.8778, 0.2956, 0.0249]], "relaxed_in": "r²SCAN+U+rVV10 (U = 1 eV on V)", "starting_structure": "a calculated one from the Alexandria database"}, "values": {"has_imaginary_modes": true, "most_imaginary_frequency_cm-1": -156, "most_imaginary_at": "q = (1/2, 0, 1/2), in the larger cell", "highest_frequency_cm-1": 785, "dispersion_in_the_larger_cell_cm-1": {"(ζ, 0, 0)": {"ζ = 0": [0, 0, 0, 28, 42, 62, 69, 73, 83, 88, 97, 99, 124, 134, 141, 144, 150, 150, 170, 177, 192, 199, 203, 206, 219, 221, 235, 238, 250, 253, 261, 262, 276, 278, 330, 332, 404, 411, 487, 487, 581, 631, 681, 692, 722, 733, 733, 777], "ζ = 1/4*": [-104, -104, 31, 44, 47, 54, 71, 76, 86, 87, 103, 108, 126, 129, 131, 134, 146, 148, 174, 176, 204, 206, 217, 218, 222, 223, 238, 240, 246, 247, 287, 288, 314, 318, 327, 332, 402, 405, 477, 481, 582, 612, 680, 684, 716, 720, 728, 763], "ζ = 1/2": [-154, -153, 2, 31, 39, 48, 73, 80, 89, 92, 96, 102, 108, 109, 123, 124, 144, 154, 167, 169, 189, 192, 214, 216, 225, 228, 234, 235, 241, 242, 296, 297, 322, 322, 397, 397, 415, 416, 459, 465, 584, 596, 674, 680, 701, 707, 729, 748]}, "(0, ζ, 0)": {"ζ = 0": [0, 0, 0, 28, 42, 62, 69, 73, 83, 88, 97, 99, 124, 134, 141, 144, 150, 150, 170, 177, 192, 199, 203, 206, 219, 221, 235, 238, 250, 253, 261, 262, 276, 278, 330, 332, 404, 411, 487, 487, 581, 631, 681, 692, 722, 733, 733, 777], "ζ = 1/4*": [23, 30, 41, 42, 45, 57, 67, 70, 74, 85, 98, 100, 125, 129, 143, 145, 152, 154, 172, 178, 196, 196, 206, 208, 218, 221, 235, 237, 251, 255, 261, 263, 276, 278, 331, 332, 402, 412, 487, 487, 597, 603, 680, 696, 728, 730, 756, 761], "ζ = 1/2": [35, 37, 45, 51, 59, 62, 64, 65, 71, 82, 95, 99, 124, 130, 143, 146, 152, 156, 174, 178, 193, 199, 206, 208, 218, 221, 235, 237, 251, 255, 263, 265, 275, 280, 331, 332, 400, 414, 487, 487, 584, 617, 679, 702, 719, 729, 736, 785]}, "(0, 0, ζ)": {"ζ = 0": [0, 0, 0, 28, 42, 62, 69, 73, 83, 88, 97, 99, 124, 134, 141, 144, 150, 150, 170, 177, 192, 199, 203, 206, 219, 221, 235, 238, 250, 253, 261, 262, 276, 278, 330, 332, 404, 411, 487, 487, 581, 631, 681, 692, 722, 733, 733, 777], "ζ = 1/4*": [23, 30, 40, 41, 46, 55, 67, 69, 80, 81, 98, 100, 124, 132, 144, 145, 151, 155, 174, 175, 193, 199, 206, 207, 219, 220, 236, 236, 252, 254, 262, 262, 275, 279, 331, 331, 405, 409, 487, 487, 582, 624, 686, 692, 720, 731, 735, 781], "ζ = 1/2": [35, 37, 45, 51, 59, 62, 64, 65, 71, 82, 95, 99, 124, 130, 143, 146, 152, 156, 174, 178, 193, 199, 206, 208, 218, 221, 235, 237, 251, 255, 263, 265, 275, 280, 331, 332, 400, 414, 487, 487, 584, 617, 679, 702, 719, 729, 736, 785]}}, "density_of_states": {"bin_width_cm-1": 40, "percent_of_modes": [3, 10, 10, 11, 7, 13, 8, 4, 5, 2, 3, 2, 2, 0, 3, 1, 1, 5, 5, 1], "percent_imaginary": 3.6}, "mean_frequency_cm-1": null, "zero_point_energy_meV_per_atom": null, "vibrational_entropy_J_per_K_mol_atoms": null, "isochoric_heat_capacity_J_per_K_mol_atoms": null}, "ground_state": {"method": "r²SCAN+U+rVV10", "program": "our DFT code", "energy_above_hull_meV_per_atom": 137, "magnetic_order": "antiferromagnetic"}, "notes_on_the_results": {"notes": ["The imaginary modes weren't calculated again with more k-points, although too few can make one where the bands are steep.", "There are imaginary modes at 4 of the 8 wavevectors that were calculated. The lowest calculated mode is 156i cm⁻¹ at q = (1/2, 0, 1/2). It has 93% of its kinetic energy on S, and moves the atoms mostly along a. S moves furthest. So the crystal, as calculated, would distort at 0 K, unless zero-point motion prevents it. Heat can make such a structure stable, which harmonic phonons can't show.", "At Γ the optical modes are at 28, 42, 62, 69, 73, 83, 88, 97, 99, 124, 134, 141, 144, 150, 150, 170, 177, 192, 199, 203, 206, 219, 221, 235, 238, 250, 253, 261, 262, 276, 278, 330, 332, 404, 411, 487, 487, 581, 631, 681, 692, 722, 733, 733 and 777 cm⁻¹.", "On the zone's boundary, where a wave doubles the cell, the lowest mode at each point is 156i cm⁻¹ at q = (1/2, 0, 1/2), 155i cm⁻¹ at q = (1/2, −1/4, 1/4), 154i cm⁻¹ at q = (1/2, 0, 0), 154i cm⁻¹ at q = (1/2, 1/4, 1/4), 20 cm⁻¹ at q = (0, 1/4, 1/4), 31 cm⁻¹ at q = (0, 1/4, −1/4) and 35 cm⁻¹ at q = (0, 0, 1/2).", "The sums over the modes don't count as values, since they need every mode to be real. With every imaginary mode, which is 3.6% of all, taken as a real one of the same size, the sums over the zone give a mean frequency of 280 cm⁻¹, a zero-point energy of 52.0 meV per atom, and at 298 K an entropy of 27.8 and a heat capacity of 20.7 J/(K·mol of atoms). The lowest gap in the spectrum runs from 416 to 459 cm⁻¹.", "It's calculated as a metal, without LO–TO splitting, so if the real crystal has a gap, the top of each band of modes may be too low.", "The forces are those of its calculated antiferromagnetic order at 0 K.", "The dispersion's lines are in the reciprocal axes of the conventional cell, and run from Γ up to the wave that doubles the cell in which modes are counted, so each point also has the modes that are folded onto it. A point with * is interpolated, which is least sure for the lowest branches, and can make a real mode imaginary. On a superlattice under 10 Å across, a low mode with * can be off by half or more, as one was in our test of HfVGe.", "The remaining notes are on the crystal's structure and ground state.", "The crystal comes out as a metal with its U, which suits insulators: a U favours moments, and an order of charges or orbitals that would open a gap can be missed."]}, "run_times": {"this_property": ["Our DFT code, r²SCAN+U+rVV10 single point, 433 runs (spin-polarised): from 66 s (32 atoms, 80 k-points) to 6.0 min (64 atoms, 40 k-points) on 16 vCPUs, summing to 15 h.", "phonopy, phonon spectrum and thermal properties from given force constants (16 atoms): 3 s on 4 vCPUs (Intel Xeon).", "phonopy, phonon density of states from given force constants (16 atoms): 1 s on 4 vCPUs (Intel Xeon).", "phonopy, phonon dispersion from given force constants (16 atoms): 2 s on 4 vCPUs (AMD EPYC).", "Together these used 246 vCPU-hours."]}}